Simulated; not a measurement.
{"material": "amorphous B₀.₉Hf₀.₁O₁.₅₅ on Si", "family": "amorphous insulators on silicon, germanium and other cubic channels", "design": {"channel": "Si", "host": "B", "guest": "Hf", "share": 0.1, "nitrogen": 0}, "what": "one periodic stack of amorphous B₀.₉Hf₀.₁O₁.₅₅ and Si(001), with two interfaces", "formula": "Hf5B50O101Si88", "method": "A stack is periodic, with two abrupt interfaces on Si(001), and has no native oxide, interlayer, hydrogen or fixed charge. The insulator has just enough extra anions to take the electrons of the faces' cut bonds. The insulator was melted and quenched between the faces by the learned potential PET-MAD, with every mass set to 25 u, under restraints that keep the channel whole, its back bonds free of anions, the anions apart and the film unpolarised. Then r²SCAN relaxed it for up to about eight steps at one k-point, with the channel's inner planes held, and lined up the two sides by the potentials at their atoms. The insulator's edges are medians over 6 cells of the glass alone, which PET-MAD quenched and r²SCAN relaxed. They are from PBE0 with 1/ε∞ of exact exchange, in one snapshot of PET-MAD's zero-point and 300 K vibrations. The channel's edges are HSE06's at r²SCAN's lattice, with the valence edge raised as spin–orbit coupling raises r²SCAN's. The code is our DFT code, but for the channel's lattice and spin–orbit shift and the glass's ε∞, which are VASP's.", "check_against_measurements": {"summary": "This method failed its check, against internal photoemission from one group on 12 channels and photoemission from seven groups on silicon. Between channels, a change in the insulator's conduction edge over the channel's valence edge was 0.68 eV off (root mean square), where 0.5 was allowed and predicting no change gives 0.70. A change of insulator was 0.69 eV off for electrons, against 0.64, and 0.87 for holes, against 0.92. Without silica, both were about twice as far off as predicting no change. Against internal photoemission, the conduction edges of insulators other than silica lay 0.5 eV too low on silicon, on average, and 0.5 eV too high on germanium. Barriers for holes were 0.7 eV too high on average, and Al₂O₃'s and HfO₂'s on silicon 0.9 to 2.3 eV too high. Nine of the alloy channels weren't compared, SiGe among them. The channel's gap, which the barrier for electrons subtracts, is unchecked, as are the density, the permittivity and the bonds.", "properties": {}}, "caveats": ["The potential feels no long-range field, and it sets where the ions near the interface end up, and so the interface's dipole. Melting eight pairs again in r²SCAN moved their mean barriers by up to 0.7 eV, and the standard errors leave that out.", "A stack has a gap if r²SCAN gives it over 0.3 eV at its one k-point. The others are averaged in, and the mean is unsound if they are the majority.", "By our own rule, a cell is partly crystallised if its cations' strongest Bragg peak is over half a perfect crystal's. Glassy ones have 0.15 to 0.4 of it, and some lie between.", "The hybrid's gaps of these glasses can miss those of real films by about 2 eV either way. Silica's is 9.9 eV against a measured 8.9 (Afanas'ev and Stesmans, 2000)."], "this_stack": {"electron_barrier_ev": 2.925, "hole_barrier_ev": 5.428, "r2scan_gap_at_one_k_point_ev": 1.158}, "mean_of_all_stacks": {"electron_barrier_ev": 2.828, "hole_barrier_ev": 5.524, "percent_with_a_gap": 100.0}, "partly_crystallised": false, "strongest_bragg_peak_of_the_cations": 0.146, "mean_atom_of_the_channel_faces": {"bonds_to_insulator_anions": 2.0, "bonds_to_insulator_cations": 0.0, "bonds_along_the_face": 0.0, "share_with_under_four_bonds": 0.0}, "largest_force_left_ev_angstrom": 0.251, "quench_ps": 14.1, "structure_from_learned_potential": {"lattice_angstrom": [[10.88, 0.0, 0.0], [0.0, 10.88, 0.0], [0.0, 0.0, 34.243]], "sites_fractional": [["Si", 0.0208, 0.0161, 0.3966], ["Si", 0.2154, 0.2362, 0.397], ["Si", 0.0409, 0.5165, 0.3976], ["Si", 0.2332, 0.7358, 0.3961], ["Si", 0.5225, 0.0148, 0.3964], ["Si", 0.7257, 0.2198, 0.3987], ["Si", 0.5142, 0.5175, 0.3981], ["Si", 0.7236, 0.7217, 0.4004], ["Si", 0.1265, 0.3762, 0.3533], ["Si", 0.3746, 0.1298, 0.361], ["Si", 0.125, 0.8751, 0.3565], ["Si", 0.3769, 0.6262, 0.3577], ["Si", 0.6226, 0.3697, 0.3602], ["Si", 0.8737, 0.1221, 0.3584], ["Si", 0.6292, 0.8704, 0.3581], ["Si", 0.8765, 0.6183, 0.3629], ["Si", 0.9949, 0.249, 0.3174], ["Si", 0.2533, 0.0018, 0.3188], ["Si", 0.9956, 0.7471, 0.3194], ["Si", 0.255, 0.5019, 0.3167], ["Si", 0.4973, 0.2512, 0.3189], ["Si", 0.7517, 0.9975, 0.318], ["Si", 0.5001, 0.7515, 0.3179], ["Si", 0.7514, 0.4962, 0.3203], ["Si", 0.125, 0.125, 0.278], ["Si", 0.375, 0.375, 0.278], ["Si", 0.125, 0.625, 0.278], ["Si", 0.375, 0.875, 0.278], ["Si", 0.625, 0.125, 0.278], ["Si", 0.875, 0.375, 0.278], ["Si", 0.625, 0.625, 0.278], ["Si", 0.875, 0.875, 0.278], ["Si", 0.0, 0.0, 0.2383], ["Si", 0.25, 0.25, 0.2383], ["Si", 0.0, 0.5, 0.2383], ["Si", 0.25, 0.75, 0.2383], ["Si", 0.5, 0.0, 0.2383], ["Si", 0.75, 0.25, 0.2383], ["Si", 0.5, 0.5, 0.2383], ["Si", 0.75, 0.75, 0.2383], ["Si", 0.125, 0.375, 0.1986], ["Si", 0.375, 0.125, 0.1986], ["Si", 0.125, 0.875, 0.1986], ["Si", 0.375, 0.625, 0.1986], ["Si", 0.625, 0.375, 0.1986], ["Si", 0.875, 0.125, 0.1986], ["Si", 0.625, 0.875, 0.1986], ["Si", 0.875, 0.625, 0.1986], ["Si", 0.0, 0.25, 0.1589], ["Si", 0.25, 0.0, 0.1589], ["Si", 0.0, 0.75, 0.1589], ["Si", 0.25, 0.5, 0.1589], ["Si", 0.5, 0.25, 0.1589], ["Si", 0.75, 0.0, 0.1589], ["Si", 0.5, 0.75, 0.1589], ["Si", 0.75, 0.5, 0.1589], ["Si", 0.125, 0.125, 0.1191], ["Si", 0.375, 0.375, 0.1191], ["Si", 0.125, 0.625, 0.1191], ["Si", 0.375, 0.875, 0.1191], ["Si", 0.625, 0.125, 0.1191], ["Si", 0.875, 0.375, 0.1191], ["Si", 0.625, 0.625, 0.1191], ["Si", 0.875, 0.875, 0.1191], ["Si", 0.9972, 0.0034, 0.0786], ["Si", 0.2465, 0.2478, 0.0806], ["Si", 0.0062, 0.4979, 0.0781], ["Si", 0.2444, 0.7514, 0.0787], ["Si", 0.5069, 0.9929, 0.0821], ["Si", 0.7501, 0.2511, 0.0827], ["Si", 0.4964, 0.5075, 0.0811], ["Si", 0.7531, 0.7511, 0.0767], ["Si", 0.1282, 0.3658, 0.0373], ["Si", 0.3794, 0.1189, 0.0471], ["Si", 0.1285, 0.8875, 0.0387], ["Si", 0.3658, 0.619, 0.0396], ["Si", 0.632, 0.3851, 0.0464], ["Si", 0.8637, 0.1279, 0.0412], ["Si", 0.622, 0.8783, 0.0371], ["Si", 0.8889, 0.6284, 0.0377], ["Si", 0.9672, 0.2682, 0.0017], ["Si", 0.2856, 0.9889, 0.0022], ["Si", 0.0197, 0.7565, 0.9979], ["Si", 0.2941, 0.4482, 0.0008], ["Si", 0.5042, 0.2526, 0.0143], ["Si", 0.7053, 0.0478, 0.0007], ["Si", 0.4686, 0.7673, 0.003], ["Si", 0.7704, 0.4818, 0.0041], ["O", 0.2254, 0.6152, 0.6078], ["O", 0.1949, 0.8339, 0.6803], ["B", 0.1444, 0.3923, 0.4557], ["O", 0.9341, 0.2829, 0.8407], ["O", 0.9033, 0.896, 0.862], ["B", 0.4621, 0.3802, 0.8913], ["B", 0.6827, 0.0703, 0.6994], ["B", 0.6321, 0.3019, 0.6919], ["O", 0.5021, 0.4925, 0.8801], ["O", 0.536, 0.2792, 0.8897], ["O", 0.5373, 0.3212, 0.6662], ["B", 0.2209, 0.9935, 0.5842], ["B", 0.7415, 0.38, 0.5205], ["B", 0.4475, 0.7387, 0.5798], ["B", 0.7563, 0.6599, 0.6019], ["O", 0.7847, 0.6821, 0.5636], ["O", 0.0192, 0.9463, 0.7364], ["B", 0.2671, 0.4602, 0.9197], ["O", 0.3741, 0.9435, 0.6941], ["O", 0.1528, 0.8962, 0.5949], ["B", 0.2487, 0.9384, 0.693], ["O", 0.2411, 0.4872, 0.5526], ["B", 0.8641, 0.2984, 0.8079], ["O", 0.7274, 0.7501, 0.9701], ["O", 0.8356, 0.17, 0.9118], ["O", 0.8344, 0.4525, 0.8712], ["B", 0.9139, 0.1189, 0.6273], ["B", 0.9288, 0.5824, 0.6376], ["O", 0.5645, 0.6759, 0.6779], ["O", 0.6721, 0.5542, 0.8391], ["B", 0.4386, 0.4165, 0.7682], ["O", 0.346, 0.3714, 0.9074], ["O", 0.018, 0.1646, 0.7232], ["O", 0.9892, 0.4827, 0.6523], ["Hf", 0.0333, 0.3354, 0.6794], ["O", 0.3824, 0.4302, 0.5031], ["B", 0.4546, 0.0389, 0.6941], ["B", 0.939, 0.2447, 0.7436], ["B", 0.3446, 0.1483, 0.6138], ["O", 0.353, 0.2547, 0.6349], ["O", 0.5511, 0.4662, 0.7687], ["B", 0.6467, 0.6549, 0.9657], ["O", 0.9187, 0.1668, 0.4769], ["B", 0.1481, 0.0184, 0.8906], ["O", 0.8135, 0.5679, 0.6228], ["O", 0.7744, 0.6442, 0.4949], ["B", 0.2561, 0.3662, 0.7329], ["Hf", 0.1647, 0.7411, 0.9145], ["B", 0.7787, 0.8854, 0.7256], ["O", 0.5245, 0.6823, 0.9671], ["B", 0.8272, 0.7831, 0.9481], ["O", 0.4413, 0.4762, 0.4376], ["B", 0.6289, 0.4886, 0.7377], ["O", 0.2041, 0.537, 0.8939], ["B", 0.7662, 0.6048, 0.5327], ["O", 0.2449, 0.4847, 0.9575], ["O", 0.1355, 0.6288, 0.41], ["O", 0.67, 0.3947, 0.7151], ["O", 0.4188, 0.1589, 0.693], ["O", 0.6894, 0.5365, 0.9671], ["O", 0.6982, 0.1938, 0.6934], ["O", 0.3485, 0.9221, 0.4899], ["B", 0.9173, 0.7926, 0.8835], ["O", 0.8226, 0.7663, 0.9093], ["O", 0.7849, 0.2849, 0.4365], ["O", 0.1342, 0.9603, 0.5041], ["O", 0.4574, 0.942, 0.4324], ["O", 0.0735, 0.0355, 0.8593], ["O", 0.2277, 0.3122, 0.4388], ["O", 0.6265, 0.1126, 0.4124], ["B", 0.251, 0.3931, 0.8013], ["B", 0.9425, 0.927, 0.7676], ["O", 0.3795, 0.3921, 0.7338], ["B", 0.2521, 0.9538, 0.5133], ["O", 0.8412, 0.3608, 0.4977], ["O", 0.2551, 0.075, 0.9649], ["O", 0.334, 0.7526, 0.8913], ["B", 0.564, 0.714, 0.6398], ["O", 0.8861, 0.2173, 0.7781], ["B", 0.8089, 0.0292, 0.5718], ["O", 0.6029, 0.1588, 0.9921], ["O", 0.4307, 0.1255, 0.9281], ["O", 0.9273, 0.8281, 0.9676], ["O", 0.6899, 0.0132, 0.5647], ["O", 0.1416, 0.9177, 0.9141], ["O", 0.836, 0.0428, 0.6145], ["B", 0.9158, 0.3569, 0.8722], ["O", 0.9851, 0.9686, 0.8022], ["O", 0.1643, 0.4374, 0.4919], ["O", 0.7614, 0.0218, 0.9573], ["O", 0.9772, 0.3303, 0.9063], ["O", 0.288, 0.8009, 0.4357], ["O", 0.6181, 0.6191, 0.4105], ["O", 0.6324, 0.0943, 0.907], ["B", 0.7589, 0.4649, 0.839], ["O", 0.1853, 0.4327, 0.8332], ["O", 0.4972, 0.8316, 0.5598], ["O", 0.7832, 0.0052, 0.7115], ["O", 0.1239, 0.1222, 0.4076], ["B", 0.3623, 0.8881, 0.4517], ["O", 0.1915, 0.3584, 0.7681], ["O", 0.9051, 0.0405, 0.5489], ["O", 0.4494, 0.0875, 0.6037], ["O", 0.1264, 0.6989, 0.9699], ["B", 0.2848, 0.5823, 0.5744], ["O", 0.4549, 0.7292, 0.6207], ["B", 0.5612, 0.575, 0.8556], ["O", 0.673, 0.605, 0.7335], ["O", 0.3771, 0.3973, 0.8031], ["O", 0.9959, 0.1987, 0.9604], ["B", 0.2297, 0.5298, 0.8533], ["O", 0.0178, 0.7184, 0.8819], ["O", 0.7274, 0.4874, 0.5405], ["B", 0.5296, 0.166, 0.9072], ["B", 0.9373, 0.23, 0.9263], ["B", 0.4376, 0.2471, 0.6645], ["B", 0.9866, 0.9645, 0.8413], ["O", 0.4054, 0.3475, 0.9926], ["B", 0.8019, 0.758, 0.4795], ["B", 0.7436, 0.0953, 0.9249], ["O", 0.5024, 0.6853, 0.851], ["Hf", 0.1463, 0.7567, 0.6312], ["B", 0.308, 0.1037, 0.9295], ["O", 0.867, 0.376, 0.9895], ["O", 0.2308, 0.097, 0.6069], ["B", 0.4492, 0.4036, 0.4702], ["Hf", 0.5133, 0.0111, 0.5558], ["O", 0.2939, 0.9896, 0.5504], ["O", 0.5304, 0.3096, 0.4714], ["O", 0.6578, 0.2865, 0.5271], ["O", 0.7692, 0.779, 0.441], ["O", 0.8358, 0.865, 0.7611], ["O", 0.2992, 0.6194, 0.8375], ["B", 0.3798, 0.6909, 0.8607], ["O", 0.3722, 0.8726, 0.9873], ["O", 0.5753, 0.0068, 0.6964], ["O", 0.0376, 0.4304, 0.437], ["O", 0.9292, 0.3546, 0.7254], ["O", 0.1983, 0.356, 0.6988], ["Hf", 0.9594, 0.9956, 0.4931], ["O", 0.7215, 0.7974, 0.705], ["O", 0.3815, 0.6504, 0.5604], ["O", 0.8573, 0.847, 0.4997], ["O", 0.7761, 0.3891, 0.8071], ["B", 0.6549, 0.6915, 0.7054], ["B", 0.0725, 0.0484, 0.7222], ["B", 0.2656, 0.4521, 0.5151], ["O", 0.9864, 0.1957, 0.6415], ["B", 0.5633, 0.2425, 0.5046], ["O", 0.6703, 0.7319, 0.6191], ["O", 0.9712, 0.9529, 0.4352], ["O", 0.2366, 0.1067, 0.8969], ["B", 0.8511, 0.2671, 0.4705], ["O", 0.1826, 0.042, 0.7039], ["O", 0.9808, 0.6969, 0.6385], ["O", 0.5063, 0.1371, 0.5139]]}, "structure_after_r2scan": {"lattice_angstrom": [[10.88, 0.0, 0.0], [0.0, 10.88, 0.0], [0.0, 0.0, 34.243]], "sites_fractional": [["Si", 0.0188, 0.0171, 0.3938], ["Si", 0.2143, 0.2353, 0.3949], ["Si", 0.04, 0.5173, 0.3952], ["Si", 0.2305, 0.7371, 0.394], ["Si", 0.5225, 0.0155, 0.3941], ["Si", 0.7217, 0.2227, 0.3969], ["Si", 0.5103, 0.5248, 0.3956], ["Si", 0.722, 0.7239, 0.3978], ["Si", 0.1264, 0.3769, 0.352], ["Si", 0.374, 0.1302, 0.3601], ["Si", 0.1229, 0.8757, 0.3551], ["Si", 0.3748, 0.6309, 0.3558], ["Si", 0.6185, 0.3726, 0.3597], ["Si", 0.8717, 0.1259, 0.3578], ["Si", 0.6293, 0.8724, 0.3564], ["Si", 0.8752, 0.6188, 0.3621], ["Si", 0.9949, 0.2492, 0.3166], ["Si", 0.253, 0.0019, 0.318], ["Si", 0.9949, 0.746, 0.3185], ["Si", 0.2551, 0.5024, 0.3158], ["Si", 0.497, 0.2511, 0.3182], ["Si", 0.7525, 0.9992, 0.3172], ["Si", 0.5008, 0.753, 0.3166], ["Si", 0.7501, 0.4965, 0.3197], ["Si", 0.125, 0.125, 0.278], ["Si", 0.375, 0.375, 0.278], ["Si", 0.125, 0.625, 0.278], ["Si", 0.375, 0.875, 0.278], ["Si", 0.625, 0.125, 0.278], ["Si", 0.875, 0.375, 0.278], ["Si", 0.625, 0.625, 0.278], ["Si", 0.875, 0.875, 0.278], ["Si", 0.0, 0.0, 0.2383], ["Si", 0.25, 0.25, 0.2383], ["Si", 0.0, 0.5, 0.2383], ["Si", 0.25, 0.75, 0.2383], ["Si", 0.5, 0.0, 0.2383], ["Si", 0.75, 0.25, 0.2383], ["Si", 0.5, 0.5, 0.2383], ["Si", 0.75, 0.75, 0.2383], ["Si", 0.125, 0.375, 0.1986], ["Si", 0.375, 0.125, 0.1986], ["Si", 0.125, 0.875, 0.1986], ["Si", 0.375, 0.625, 0.1986], ["Si", 0.625, 0.375, 0.1986], ["Si", 0.875, 0.125, 0.1986], ["Si", 0.625, 0.875, 0.1986], ["Si", 0.875, 0.625, 0.1986], ["Si", 0.0, 0.25, 0.1589], ["Si", 0.25, 0.0, 0.1589], ["Si", 0.0, 0.75, 0.1589], ["Si", 0.25, 0.5, 0.1589], ["Si", 0.5, 0.25, 0.1589], ["Si", 0.75, 0.0, 0.1589], ["Si", 0.5, 0.75, 0.1589], ["Si", 0.75, 0.5, 0.1589], ["Si", 0.125, 0.125, 0.1191], ["Si", 0.375, 0.375, 0.1191], ["Si", 0.125, 0.625, 0.1191], ["Si", 0.375, 0.875, 0.1191], ["Si", 0.625, 0.125, 0.1191], ["Si", 0.875, 0.375, 0.1191], ["Si", 0.625, 0.625, 0.1191], ["Si", 0.875, 0.875, 0.1191], ["Si", 0.9971, 0.0031, 0.0786], ["Si", 0.2465, 0.2473, 0.0796], ["Si", 0.0061, 0.4972, 0.0778], ["Si", 0.2463, 0.7489, 0.0786], ["Si", 0.5042, 0.9949, 0.0814], ["Si", 0.7495, 0.2519, 0.0822], ["Si", 0.498, 0.5051, 0.0805], ["Si", 0.7518, 0.7516, 0.0773], ["Si", 0.1278, 0.3656, 0.0354], ["Si", 0.376, 0.1174, 0.0444], ["Si", 0.1276, 0.8841, 0.0389], ["Si", 0.3674, 0.6158, 0.0386], ["Si", 0.6314, 0.3833, 0.0445], ["Si", 0.8635, 0.1282, 0.0406], ["Si", 0.622, 0.8789, 0.0372], ["Si", 0.8839, 0.6263, 0.0383], ["Si", 0.9653, 0.2673, 0.0004], ["Si", 0.2838, 0.9789, 0.0008], ["Si", 0.0172, 0.7502, 0.9999], ["Si", 0.2953, 0.4469, 0.9983], ["Si", 0.5037, 0.2507, 0.0121], ["Si", 0.7041, 0.0484, 0.0008], ["Si", 0.473, 0.7636, 0.003], ["Si", 0.7716, 0.48, 0.0024], ["O", 0.2136, 0.6335, 0.6026], ["O", 0.2365, 0.8584, 0.675], ["B", 0.1388, 0.3883, 0.4538], ["O", 0.9525, 0.2709, 0.8323], ["O", 0.9386, 0.8212, 0.8463], ["B", 0.4388, 0.3327, 0.8899], ["B", 0.7044, 0.1213, 0.6928], ["B", 0.6529, 0.3473, 0.6789], ["O", 0.4628, 0.4456, 0.8745], ["O", 0.5207, 0.24, 0.8873], ["O", 0.5539, 0.3553, 0.6546], ["B", 0.2233, 0.0218, 0.5795], ["B", 0.7401, 0.3858, 0.5165], ["B", 0.4299, 0.7572, 0.569], ["B", 0.7585, 0.6731, 0.596], ["O", 0.8138, 0.6756, 0.5603], ["O", 0.043, 0.981, 0.7309], ["B", 0.2616, 0.4269, 0.9168], ["O", 0.402, 0.9825, 0.6957], ["O", 0.1605, 0.9239, 0.5929], ["B", 0.2789, 0.9672, 0.6883], ["O", 0.2321, 0.4931, 0.5504], ["B", 0.8764, 0.2789, 0.8008], ["O", 0.7316, 0.7546, 0.9633], ["O", 0.847, 0.1459, 0.9085], ["O", 0.8191, 0.4027, 0.8679], ["B", 0.8932, 0.183, 0.6172], ["B", 0.933, 0.6326, 0.6403], ["O", 0.5683, 0.7179, 0.6649], ["O", 0.6451, 0.4872, 0.8368], ["B", 0.4588, 0.4738, 0.7512], ["O", 0.3274, 0.3232, 0.9089], ["O", 0.0373, 0.1924, 0.7105], ["O", 0.9904, 0.5304, 0.6543], ["Hf", 0.0389, 0.3728, 0.673], ["O", 0.3735, 0.4402, 0.5001], ["B", 0.4743, 0.0842, 0.6927], ["B", 0.96, 0.2613, 0.7354], ["B", 0.3546, 0.1734, 0.6048], ["O", 0.3751, 0.2865, 0.6214], ["O", 0.5733, 0.5193, 0.7503], ["B", 0.6539, 0.6572, 0.9635], ["O", 0.9245, 0.1736, 0.4712], ["B", 0.1603, 0.9616, 0.8841], ["O", 0.8143, 0.6215, 0.6278], ["O", 0.7814, 0.649, 0.4913], ["B", 0.275, 0.4116, 0.7184], ["Hf", 0.1673, 0.6886, 0.9189], ["B", 0.7948, 0.9261, 0.7074], ["O", 0.5315, 0.6807, 0.9672], ["B", 0.8373, 0.7894, 0.9451], ["O", 0.428, 0.493, 0.4347], ["B", 0.6535, 0.5414, 0.7202], ["O", 0.2034, 0.4969, 0.8882], ["B", 0.777, 0.6078, 0.5286], ["O", 0.2498, 0.4807, 0.9525], ["O", 0.1348, 0.6289, 0.4081], ["O", 0.6948, 0.4493, 0.697], ["O", 0.4291, 0.1941, 0.6804], ["O", 0.6987, 0.539, 0.9645], ["O", 0.7218, 0.2415, 0.6825], ["O", 0.3421, 0.9377, 0.4854], ["B", 0.935, 0.7573, 0.8809], ["O", 0.8408, 0.7895, 0.9055], ["O", 0.7766, 0.2896, 0.4355], ["O", 0.1268, 0.9626, 0.5018], ["O", 0.4595, 0.9374, 0.4295], ["O", 0.0927, 0.9796, 0.8507], ["O", 0.2246, 0.3108, 0.4371], ["O", 0.6251, 0.1136, 0.411], ["B", 0.2805, 0.4212, 0.7877], ["B", 0.9534, 0.9443, 0.7567], ["O", 0.3941, 0.4539, 0.7173], ["B", 0.2458, 0.9668, 0.5089], ["O", 0.8436, 0.3615, 0.496], ["O", 0.2494, 0.0494, 0.9601], ["O", 0.3462, 0.7037, 0.9019], ["B", 0.5518, 0.7339, 0.6259], ["O", 0.9103, 0.2139, 0.768], ["B", 0.7963, 0.0605, 0.5645], ["O", 0.6018, 0.1572, 0.9887], ["O", 0.4363, 0.0741, 0.9251], ["O", 0.9359, 0.8243, 0.967], ["O", 0.6821, 0.0233, 0.5569], ["O", 0.1474, 0.8637, 0.908], ["O", 0.809, 0.1132, 0.605], ["B", 0.9196, 0.3266, 0.8667], ["O", 0.9761, 0.9556, 0.7948], ["O", 0.1552, 0.428, 0.4911], ["O", 0.7646, 0.0169, 0.9581], ["O", 0.9868, 0.3043, 0.8998], ["O", 0.2834, 0.8045, 0.4337], ["O", 0.6166, 0.6223, 0.4091], ["O", 0.6433, 0.0732, 0.9036], ["B", 0.7431, 0.412, 0.8361], ["O", 0.2175, 0.4245, 0.8223], ["O", 0.4846, 0.8437, 0.5478], ["O", 0.8061, 0.0486, 0.6958], ["O", 0.1233, 0.1209, 0.4055], ["B", 0.3595, 0.892, 0.4482], ["O", 0.2195, 0.3898, 0.7543], ["O", 0.8979, 0.0601, 0.544], ["O", 0.453, 0.1022, 0.5953], ["O", 0.1212, 0.6767, 0.9745], ["B", 0.2702, 0.5961, 0.5691], ["O", 0.4382, 0.7576, 0.6104], ["B", 0.5429, 0.5246, 0.8555], ["O", 0.7002, 0.6573, 0.7161], ["O", 0.4033, 0.4503, 0.7866], ["O", 0.9963, 0.1958, 0.9592], ["B", 0.241, 0.5128, 0.8491], ["O", 0.0136, 0.6638, 0.8889], ["O", 0.7279, 0.4937, 0.5364], ["B", 0.5307, 0.1272, 0.9057], ["B", 0.944, 0.213, 0.9236], ["B", 0.4549, 0.2803, 0.652], ["B", 0.0023, 0.9166, 0.8317], ["O", 0.406, 0.3455, 0.9892], ["B", 0.7996, 0.7661, 0.4763], ["B", 0.7513, 0.0785, 0.9236], ["O", 0.5069, 0.6445, 0.8565], ["Hf", 0.1623, 0.7843, 0.6285], ["B", 0.3114, 0.059, 0.9254], ["O", 0.8677, 0.3754, 0.9863], ["O", 0.2367, 0.1288, 0.6004], ["B", 0.4392, 0.4187, 0.4666], ["Hf", 0.5061, 0.0234, 0.5463], ["O", 0.2892, 0.0146, 0.5447], ["O", 0.5239, 0.3278, 0.4662], ["O", 0.6521, 0.2956, 0.5211], ["O", 0.7661, 0.7861, 0.4382], ["O", 0.8499, 0.891, 0.7413], ["O", 0.2967, 0.6201, 0.84], ["B", 0.3856, 0.6623, 0.8677], ["O", 0.3731, 0.8644, 0.9867], ["O", 0.5949, 0.0688, 0.7026], ["O", 0.0346, 0.4305, 0.4349], ["O", 0.947, 0.3778, 0.7222], ["O", 0.2113, 0.3963, 0.6853], ["Hf", 0.9547, 0.0018, 0.4888], ["O", 0.7277, 0.8501, 0.6844], ["O", 0.359, 0.6688, 0.552], ["O", 0.8466, 0.8584, 0.4974], ["O", 0.7707, 0.3471, 0.8023], ["B", 0.668, 0.7402, 0.6884], ["B", 0.0932, 0.0766, 0.7125], ["B", 0.2565, 0.4539, 0.5129], ["O", 0.9729, 0.2549, 0.6304], ["B", 0.5583, 0.2556, 0.4976], ["O", 0.6439, 0.7215, 0.599], ["O", 0.9692, 0.9523, 0.4326], ["O", 0.2487, 0.0494, 0.8911], ["B", 0.8517, 0.2718, 0.4674], ["O", 0.2027, 0.0676, 0.6941], ["O", 0.992, 0.7434, 0.6397], ["O", 0.5018, 0.1478, 0.5047]]}, "definitions": "The barrier for holes is the channel's valence edge less the insulator's, and that for electrons is the insulator's conduction edge less the channel's. By our own rule, the glass's valence edge passes over one filled level for every 20 anions, which in oxides usually puts it 0.2 to 0.7 eV under the highest, and with nitrogen can put it further. Its conduction edge passes over up to as many empty levels that are spread over fewer than ten atoms.", "run_times": ["r²SCAN and HSE06 on the channel's crystal in our DFT code (8 atoms): 26 s on 16 vCPUs (Intel Xeon).", "melt, quench and vibrations of the glass with PET-MAD, 6 runs (125 atoms): 3,006 to 3,530 s each on 4 vCPUs (AMD EPYC, Intel Xeon).", "r²SCAN relaxation of the glass in our DFT code, 6 runs (125 atoms): 363 to 659 s each on 16 vCPUs (AMD EPYC).", "levels of the glass in our DFT code, once with HSE06 and twice with dielectric-dependent PBE0, 6 runs (125 atoms): 236 to 703 s each on 16 vCPUs (AMD EPYC, Intel Xeon).", "melt and quench of the insulator on the channel with PET-MAD, 10 runs (244 atoms): 592 to 1,449 s each on 16 vCPUs (AMD EPYC, Intel Xeon).", "r²SCAN relaxation of the stack in our DFT code, 10 runs (244 atoms): 160 to 281 s each on 16 vCPUs (AMD EPYC, Intel Xeon)."]}